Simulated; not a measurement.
{"formula": "Cu(NH3)2Br", "space_group": "C2/c", "property": "phonon spectrum", "method": {"name": "harmonic phonons by finite displacements in r²SCAN+rVV10", "program": "The DFT code for the forces and phonopy 4.13 for the interpolation, with our own scripts for the force constants and sums", "known_error": "In our tests of r²SCAN on insulators without moments, the highest optical frequency at Γ, without any longitudinal shift, was typically 1.3% from the measured one (91 crystals) and the entropy at 298 K 1.2% (62), with nine in ten within about 6 and 4%, but one soft polar mode was 30% too low."}, "notes": ["The force constants are from frozen waves at 6 distinct wavevectors, on a superlattice that is at least 11 Å across.", "The LO–TO splitting is from Born charges and ε∞ found by perturbation theory with r²SCAN.", "The optical frequencies at Γ are without the shift of the longitudinal modes.", "The sums over the modes are given whether or not the crystal survives to each temperature, and leave out anharmonicity and thermal expansion.", "An instability between the calculated wavevectors could be missed, as could a weak one to a uniform strain.", "The Debye temperature is that of a Debye spectrum with the same mean frequency, and can lie far from the usual one, which rests on the sound waves.", "The dispersion's lines are in the reciprocal axes of the conventional cell, and run from Γ up to the wave that doubles the primitive cell. A point with * is interpolated, which is least sure for the lowest branches, and can make a real mode imaginary. At ζ = 0 the longitudinal modes have their shift for that direction.", "Wavevectors q are in the reciprocal axes of the conventional cell. After ≡ comes the shortest equivalent one.", "The remaining notes are on the crystal's structure and ground state.", "r²SCAN+rVV10 puts Cu's and Ag's filled d levels too high, so such a compound's gap is typically 0.6 to 1.1 eV too narrow, and can close."], "caution": "Some of these results are doubtful; see the notes after them.", "values": {"has_imaginary_modes": null, "highest_frequency_cm-1": 3435, "optical_frequencies_at_gamma_cm-1": [51, 62, 65, 67, 73, 74, 79, 87, 101, 114, 133, 174, 177, 183, 186, 223, 224, 260, 266, 268, 274, 475, 486, 560, 566, 672, 695, 708, 717, 735, 736, 760, 791, 1260, 1282, 1285, 1294, 1607, 1625, 1628, 1635, 1639, 1642, 1644, 1647, 3276, 3281, 3293, 3305, 3344, 3345, 3350, 3350, 3406, 3406, 3407, 3424], "highest_longitudinal_frequency_at_gamma_cm-1": 3435, "frequencies_at_zone_boundary_cm-1": {"q = (1, 0, 0) ≡ (0, 1, 0)": [19, 39, 41, 53, 54, 67, 72, 74, 80, 88, 90, 101, 125, 136, 166, 178, 186, 189, 216, 225, 262, 266, 268, 268, 468, 482, 564, 569, 676, 696, 711, 730, 731, 739, 758, 770, 1256, 1288, 1294, 1296, 1612, 1621, 1629, 1634, 1637, 1642, 1645, 1653, 3277, 3280, 3296, 3303, 3345, 3345, 3350, 3350, 3406, 3407, 3407, 3435], "q = (1/2, 1/2, 0)": [33, 34, 41, 54, 61, 67, 71, 76, 79, 82, 93, 97, 120, 138, 170, 173, 179, 197, 213, 230, 254, 255, 276, 281, 471, 484, 562, 567, 673, 695, 705, 719, 724, 745, 757, 789, 1271, 1273, 1291, 1292, 1611, 1614, 1617, 1619, 1644, 1650, 1660, 1665, 3282, 3293, 3296, 3299, 3345, 3345, 3350, 3350, 3406, 3407, 3418, 3422], "q = (1, 0, 1/2) ≡ (0, 1, 1/2)": [33, 33, 54, 54, 63, 63, 71, 71, 87, 87, 94, 94, 133, 133, 173, 173, 193, 193, 222, 222, 263, 263, 268, 268, 475, 475, 566, 566, 681, 681, 714, 714, 754, 754, 769, 769, 1270, 1270, 1293, 1293, 1622, 1622, 1632, 1632, 1636, 1636, 1648, 1648, 3283, 3283, 3284, 3284, 3344, 3344, 3373, 3373, 3407, 3407, 3418, 3418], "q = (0, 0, 1/2)": [34, 34, 47, 47, 56, 56, 67, 67, 87, 87, 93, 93, 130, 130, 176, 176, 186, 186, 228, 228, 264, 264, 272, 272, 480, 480, 563, 563, 685, 685, 709, 709, 746, 746, 788, 788, 1270, 1270, 1290, 1290, 1622, 1622, 1632, 1632, 1637, 1637, 1645, 1645, 3281, 3281, 3288, 3288, 3344, 3344, 3374, 3374, 3407, 3407, 3418, 3418], "q = (1/2, 1/2, 1/2)": [40, 40, 45, 48, 55, 56, 71, 78, 81, 86, 90, 100, 128, 133, 174, 177, 184, 191, 222, 232, 243, 244, 288, 291, 474, 480, 563, 566, 682, 682, 710, 725, 740, 746, 771, 792, 1264, 1279, 1285, 1294, 1618, 1625, 1625, 1632, 1634, 1641, 1647, 1649, 3281, 3284, 3284, 3288, 3343, 3344, 3371, 3376, 3406, 3407, 3413, 3424]}, "dispersion_cm-1": {"(ζ, 0, 0)": {"ζ = 0": [0, 0, 0, 51, 62, 65, 73, 74, 79, 87, 87, 101, 114, 133, 177, 183, 184, 186, 224, 224, 260, 268, 268, 274, 475, 486, 560, 566, 672, 695, 712, 717, 735, 736, 765, 791, 1264, 1282, 1285, 1294, 1607, 1625, 1628, 1635, 1639, 1642, 1644, 1647, 3281, 3290, 3293, 3305, 3345, 3345, 3349, 3350, 3406, 3407, 3416, 3424], "ζ = 1/2*": [35, 38, 42, 56, 60, 65, 70, 74, 76, 85, 93, 94, 122, 138, 170, 174, 178, 197, 214, 230, 254, 255, 276, 281, 472, 483, 563, 567, 674, 696, 707, 713, 730, 737, 764, 787, 1270, 1274, 1291, 1292, 1611, 1614, 1618, 1619, 1645, 1648, 1660, 1665, 3282, 3294, 3296, 3299, 3345, 3345, 3350, 3350, 3406, 3407, 3419, 3422], "ζ = 1": [19, 39, 41, 53, 54, 67, 72, 74, 80, 88, 90, 101, 125, 136, 166, 178, 186, 189, 216, 225, 262, 266, 268, 268, 468, 482, 564, 569, 676, 696, 711, 730, 731, 739, 758, 770, 1256, 1288, 1294, 1296, 1612, 1621, 1629, 1634, 1637, 1642, 1645, 1653, 3277, 3280, 3296, 3303, 3345, 3345, 3350, 3350, 3406, 3407, 3407, 3435]}, "(0, ζ, 0)": {"ζ = 0": [0, 0, 0, 51, 62, 67, 73, 74, 78, 85, 91, 101, 114, 133, 174, 178, 183, 186, 223, 224, 260, 266, 268, 275, 475, 486, 560, 566, 672, 695, 708, 717, 735, 736, 760, 792, 1260, 1285, 1294, 1296, 1607, 1625, 1627, 1635, 1640, 1643, 1644, 1647, 3276, 3281, 3296, 3305, 3345, 3345, 3350, 3350, 3406, 3406, 3407, 3435], "ζ = 1/2*": [13, 20, 37, 49, 61, 61, 71, 78, 85, 85, 89, 99, 120, 135, 170, 178, 186, 187, 220, 225, 261, 266, 268, 272, 471, 484, 562, 567, 674, 696, 709, 721, 731, 746, 752, 784, 1258, 1286, 1294, 1296, 1609, 1623, 1628, 1634, 1638, 1642, 1645, 1650, 3276, 3281, 3296, 3304, 3345, 3345, 3350, 3350, 3406, 3407, 3407, 3435], "ζ = 1": [19, 39, 41, 53, 54, 67, 72, 74, 80, 88, 90, 101, 125, 136, 166, 178, 186, 189, 216, 225, 262, 266, 268, 268, 468, 482, 564, 569, 676, 696, 711, 730, 731, 739, 758, 770, 1256, 1288, 1294, 1296, 1612, 1621, 1629, 1634, 1637, 1642, 1645, 1653, 3277, 3280, 3296, 3303, 3345, 3345, 3350, 3350, 3406, 3407, 3407, 3435]}, "(0, 0, ζ)": {"ζ = 0": [0, 0, 0, 51, 62, 65, 69, 73, 74, 79, 87, 112, 114, 133, 176, 177, 183, 186, 224, 230, 260, 267, 268, 274, 475, 486, 560, 566, 672, 695, 717, 723, 735, 736, 767, 791, 1262, 1282, 1285, 1294, 1608, 1625, 1629, 1635, 1639, 1642, 1644, 1647, 3278, 3281, 3293, 3305, 3345, 3349, 3350, 3377, 3406, 3407, 3407, 3424], "ζ = 1/4*": [20, 31, 42, 54, 59, 63, 65, 72, 73, 85, 92, 97, 111, 141, 171, 174, 187, 188, 224, 231, 259, 261, 273, 278, 476, 484, 561, 565, 676, 692, 711, 716, 741, 742, 775, 792, 1264, 1279, 1286, 1293, 1612, 1628, 1629, 1630, 1637, 1643, 1645, 1646, 3280, 3282, 3287, 3296, 3346, 3347, 3357, 3380, 3407, 3407, 3411, 3423], "ζ = 1/2": [34, 34, 47, 47, 56, 56, 67, 67, 87, 87, 93, 93, 130, 130, 176, 176, 186, 186, 228, 228, 264, 264, 272, 272, 480, 480, 563, 563, 685, 685, 709, 709, 746, 746, 788, 788, 1270, 1270, 1290, 1290, 1622, 1622, 1632, 1632, 1637, 1637, 1645, 1645, 3281, 3281, 3288, 3288, 3344, 3344, 3374, 3374, 3407, 3407, 3418, 3418]}}, "density_of_states": {"bin_width_cm-1": 200, "percent_of_modes": [30, 10, 7, 13, 0, 0, 7, 0, 13, 0, 0, 0, 0, 0, 0, 0, 13, 7]}, "mean_frequency_cm-1": 1160, "mean_frequency_by_element_cm-1": {"Cu": 138, "N": 584, "H": 1704, "Br": 72}, "debye_temperature_of_the_mean_frequency_K": 2225, "widest_gap_cm-1": 1611, "branch_groups": [{"branches": 14, "range_cm-1": [0, 145], "kinetic_energy_percent": {"Br": 41, "Cu": 35, "N": 18}}, {"branches": 4, "range_cm-1": [163, 200], "kinetic_energy_percent": {"N": 65, "H": 25}}, {"branches": 2, "range_cm-1": [213, 236], "kinetic_energy_percent": {"N": 64, "H": 27}}, {"branches": 4, "range_cm-1": [243, 291], "kinetic_energy_percent": {"H": 96}}, {"branches": 2, "range_cm-1": [468, 486], "kinetic_energy_percent": {"N": 83, "H": 17}}, {"branches": 2, "range_cm-1": [560, 569], "kinetic_energy_percent": {"N": 55, "Cu": 32, "H": 12}}, {"branches": 8, "range_cm-1": [672, 793], "kinetic_energy_percent": {"H": 88, "N": 11}}, {"branches": 4, "range_cm-1": [1256, 1296], "kinetic_energy_percent": {"H": 85, "N": 15}}, {"branches": 8, "range_cm-1": [1607, 1665], "kinetic_energy_percent": {"H": 95}}, {"branches": 4, "range_cm-1": [3276, 3305], "kinetic_energy_percent": {"H": 97}}, {"branches": 4, "range_cm-1": [3343, 3380], "kinetic_energy_percent": {"H": 92}}, {"branches": 4, "range_cm-1": [3406, 3435], "kinetic_energy_percent": {"H": 92}}], "zero_point_energy_meV_per_atom": 215.8, "vibrational_free_energy_meV_per_atom": {"50 K": 215, "100 K": 212, "200 K": 202, "298 K": 186, "600 K": 115, "1000 K": -17}, "vibrational_entropy_J_per_K_mol_atoms": {"50 K": 3.1, "100 K": 7.1, "200 K": 13.1, "298 K": 17.5, "600 K": 27.2, "1000 K": 36.1}, "isochoric_heat_capacity_J_per_K_mol_atoms": {"50 K": 4.4, "100 K": 7.2, "200 K": 10.1, "298 K": 12.0, "600 K": 15.9, "1000 K": 18.9}, "isochoric_specific_heat_at_298_K_J_per_g_K": 0.678, "mean_on_site_force_constant_N_per_m": {"Cu": 176, "N": 815, "H": 258, "Br": 32}, "rms_displacement_along_one_axis_at_298_K_Å": null, "rms_displacement_along_one_axis_at_0_K_Å": null, "rms_displacement_by_axis_at_298_K_Å": null}, "structure": {"cell": {"a": 6.652, "b": 12.671, "c": 5.655, "beta": 114.31}, "sites": [["Cu", "4a", 0, 0, 0], ["N", "8f", 0.1731, 0.1236, 0.0924], ["H", "8f", 0.0856, 0.1915, 0.0773], ["H", "8f", 0.216, 0.3806, 0.7172], ["H", "8f", 0.2383, 0.3689, 1.0181], ["Br", "4e", 0, 0.3701, 0.25]], "relaxed_in": "r²SCAN+rVV10", "starting_structure": "a measured one from the Crystallography Open Database"}, "ground_state": {"method": "r²SCAN+rVV10", "program": "dft", "energy_above_hull_meV_per_atom": 21, "magnetic_order": "none"}, "notes_on_the_results": {"notes": ["The zone's boundary is listed only where a wave doubles the cell. The softest mode there has 40% of its kinetic energy on Br, 40% on Cu and 16% on N.", "A mode at Γ or on the zone's boundary is too soft, beside the calculation's noise, to be sure of its frequency or that it's real, so the displacements are unsettled and may be far off, and the sums at 50 to 200 K are less sure than the rest."]}, "run_times": {"this_property": ["r²SCAN+rVV10 single point, 145 runs: from 8 s (20 atoms, 128 k-points) to 20 s (40 atoms, 64 k-points) on 16 vCPUs (AMD EPYC), summing to 33 min.", "r²SCAN DFPT permittivity and Born charges with their ground state (20 atoms, 80 k-points, further k-points of its own for the field's response): 22 s on 16 vCPUs (AMD EPYC).", "phonopy, phonon spectrum and thermal properties from given force constants (20 atoms): 31 s on 4 vCPUs (Intel Xeon).", "phonopy, phonon density of states from given force constants (20 atoms): 14 s on 4 vCPUs (Intel Xeon).", "phonopy, phonon dispersion from given force constants (20 atoms): 2 s on 4 vCPUs (Intel Xeon).", "Together these used 8.9 vCPU-hours."]}}